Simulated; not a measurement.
{"formula": "Mg3Cd", "space_group": "P6_3/mmc", "property": "relaxed structure and ground state", "method": {"name": "r²SCAN", "program": "dft", "in_general": "The crystal is relaxed with density functional theory in a plane-wave PAW code, using r²SCAN, a meta-GGA functional, with spin. DFT starts from a learned potential's guess (PET-MAD or PET-OMat) where that lies near the starting structure, and from the starting structure too where the guess goes far. A few collinear magnetic orders are tried wherever a moment survives, and the relaxation keeps the starting symmetry unless such an order lowers it. All this is at 0 K, for perfectly ordered crystals, without zero-point energy, spin–orbit coupling, a Hubbard U or long-range dispersion forces."}, "structure": {"cell": {"a": 6.295, "c": 4.978}, "sites": [["Mg", "6h", 0.8314, 0.6628, 0.25], ["Cd", "2c", "1/3", "2/3", 0.25]], "relaxed_in": "r²SCAN", "starting_structure": "a calculated one from the Materials Project", "before_relaxation": {"space_group": "P6_3/mmc", "cell": {"a": 6.3, "c": 4.947}, "sites": [["Mg", "6h", 0.8325, 0.665, 0.25], ["Cd", "2c", "1/3", "2/3", 0.25]]}}, "values": {"volume_Å3_per_atom": 21.35, "density_g_per_cm3": 3.6, "formation_energy_eV_per_atom": -0.077, "cohesive_energy_eV_per_atom": 1.63, "band_gap_eV": 0.0, "magnetic_order": "none"}, "notes_on_the_results": {"notes": ["Relaxed Mg₃Cd: space group P6_3/mmc, 8 atoms in the primitive cell, 21.35 Å³ per atom, 3.60 g/cm³", "Neighbours: Mg has 4 Cd (2 at 3.07 and 2 at 3.15 Å) and 8 Mg (4 at 3.09, 2 at 3.11 and 2 at 3.18 Å) [anticuboctahedron]. Cd has 12 Mg (6 at 3.07 and 6 at 3.15 Å) [anticuboctahedron].", "Formation energy: −0.077 eV per atom, from hcp Mg (space group P6_3/mmc) and hcp Cd (space group P6_3/mmc).", "Magnetism: no moments survive from a start with parallel spins.", "Band gap (r²SCAN): none, so it is a metal. The density of states at the Fermi level, averaged over about 0.1 eV, is 0.28 per eV per atom."]}, "run_times": {"this_calculation": ["r²SCAN single point, 4 runs (8 atoms): from 7 s (80 k-points, spin-polarised) to 8 s (252 k-points, light settings) on 4 vCPUs (AMD EPYC), summing to 30 s.", "r²SCAN relaxation (8 atoms, 288 k-points, 5 steps): 12 s on 4 vCPUs (AMD EPYC).", "r²SCAN single point with band energies (8 atoms, 392 k-points, bands at 136 k-points): 13 s on 4 vCPUs (AMD EPYC).", "Together these used 3.7 vCPU-minutes."]}}